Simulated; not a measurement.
{"formula": "In7AlP8", "space_group": "F-43m", "property": "point defect", "of": {"defect": "Mg on Al's site"}, "method": {"name": "HSE06 supercell at one k-point, with the atoms held where r²SCAN+rVV10 left them after a search in PBEsol, and corrected for its size", "program": "VASP 6.6.1, with our DFT code for the band gap and the permittivities, and pydefect 0.10.1 for the correction", "known_error": "Only two deep acceptors' levels were checked, which were 0.06 and 0.13 eV deeper than measured."}, "notes": ["Charges from +1 to −1 were calculated, in a supercell of 64 atoms whose images lie 11.7 Å apart. There, at one mean-value k-point, away from Γ, VASP relaxed seven defect structures with PBEsol, and then, with r²SCAN+rVV10, the best at each charge that the defect held. A relaxation stops, often at its first step in the second functional, once it is predicted to gain under 4 meV more in the first or 8 meV in the second, and that gain is counted. One that runs out of steps may have up to 50 meV left. The size correction (after Kumagai and Oba) uses a static permittivity of 12.0.", "Only the nearest neighbours are listed, so longer bonds may be left out.", "A shallow level's depth isn't the hybrid's own, since the model takes its mass and permittivity from the study in r²SCAN.", "The remaining notes are on the crystal's structure and ground state.", "The gap in r²SCAN+rVV10 is typically 20 to 30% too narrow, by our tests."], "caution": "Some of these results are doubtful; see the notes after them.", "values": {"host_band_gap_eV": 1.7, "stable_charges": [0, -1], "transition_levels": [{"charges": "0/-1", "above_valence_band_eV": 0.06, "below_conduction_band_eV": 1.64, "kind": "shallow acceptor"}]}, "structure": {"cell": {"a": 11.663}, "sites": [["In", "4a", 0, 0, 0], ["In", "24g", 0.0006, 0.25, 0.25], ["Al", "4b", 0.5, 0.5, 0.5], ["P", "16e", 0.3806, 0.3806, 0.3806], ["P", "16e", 0.875, 0.875, 0.875]], "relaxed_in": "r²SCAN+rVV10", "starting_structure": "an ordered model of a disordered alloy, made by putting other elements into a structure from the Materials Project or the Crystallography Open Database and relaxing it with the learned potential PET-OMat"}, "ground_state": {"method": "r²SCAN+rVV10", "program": "our DFT code", "energy_above_hull_meV_per_atom": 9, "magnetic_order": "none"}, "notes_on_the_results": {"notes": ["VASP then ran HSE06 on two of the defect's structures and on the perfect cell, with the atoms held. Those are the states that were stable in r²SCAN or might become so, and the hybrid hasn't tested any other charge. The valence-band top is the perfect cell's highest level, moved by r²SCAN's step from its k-point to the true top, and the gap of 1.7 eV is HSE06's by our DFT code.", "As the Fermi level rises through the gap, the defect's charge goes from 0 to −1. (0/−1) is shallow: no deeper state of its hole was found, and a hydrogen-like model with a calculated band mass of 0.64 free-electron masses binds it by roughly 0.061 eV. No positive state was found to be stable in the gap.", "Counting from the valence-band top, the study from r²SCAN+rVV10's energies, in the same gap, has (0/−1) shallow, about 0.061 eV from the valence-band top by a hydrogen-like model.", "At a charge of −1, it has 4 P at 2.53 Å, where Al had 4 P at 2.41 Å.", "In HSE06 some of the charge is in a band at a charge of 0, so that state is left out.", "These further numbers aren't settled. A state at a charge of 0 isn't counted, since some of the charge is in a band. If it is counted, then by HSE06's own states, at 0 and −1, (0/−1) lies 0.06 eV above the valence-band top. The energy of so spread a hole depends on the cell. At its one k-point, the perfect crystal's highest filled level lies 0.14 eV below the valence-band top, and the hole gains up to 0.08 eV by exchange with itself."]}, "run_times": {"this_property": ["Our DFT code, r²SCAN single point, 2 runs (16 atoms): 6 s (3×3×3 k-mesh) and 10 s (5×5×5 k-mesh) on 4 vCPUs (AMD EPYC).", "Our DFT code, r²SCAN single point with band energies, 3 runs (16 atoms): from 11 s (3×3×3 k-mesh, bands at 2 k-points) to 17 s (4×4×4 k-mesh, bands at 4 k-points) on 4 vCPUs (AMD EPYC), summing to 42 s.", "Our DFT code, HSE06 single point (16 atoms, 4×4×4 k-mesh): 47 s on 16 vCPUs (AMD EPYC).", "Our DFT code, r²SCAN DFPT Γ-point phonons, permittivity and Born charges with their ground state (16 atoms, 4×4×4 k-mesh, 4×4×4 k-mesh for the density and further k-points of its own for the field's response): 74 s on 16 vCPUs (AMD EPYC).", "pydefect, finite-size charge corrections, 7 runs: 2 to 3 s each on 4 vCPUs, summing to 18 s.", "Its runs, timed or not, include those on the perfect crystal, and the semilocal search for the defect's structures."]}}